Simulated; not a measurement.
{"formula": "CaZn7O8", "space_group": "P3m1", "property": "electric field gradients and quadrupole couplings", "method": {"name": "r²SCAN", "program": "dft", "known_error": "In our tests on 74 crystals, 83 quadrupole couplings of various elements lay typically 10% from the measured ones, and within 25% four times in five, though small ones can be far off."}, "notes": ["The gradients are for atoms at rest. Vzz is the tensor's principal value of largest size. A coupling is the size of eQVzz/h, for the isotope's tabulated quadrupole moment Q (Stone, IAEA, INDC(NDS)-0833, 2021). A site's number counts its element's sites in the structure's order.", "The remaining notes are on the crystal's structure and ground state.", "The gap of an oxide of Zn, Cd, In or tetravalent Sn in r²SCAN is often half the real one."], "caution": "Some of these results are doubtful; see the notes after them.", "values": {"sites": {"Ca": {"Vzz_1e21_V_per_m2": 0.92, "asymmetry": 0.0, "isotope": "43Ca", "quadrupole_coupling_size_MHz": 0.91, "highest_NQR_line_MHz": 0.195}, "Zn1": {"Vzz_1e21_V_per_m2": 0.47, "asymmetry": 0.0, "Vzz_axis": "along c (towards a neighbouring O)", "isotope": "67Zn", "quadrupole_coupling_size_MHz": 1.39, "highest_NQR_line_MHz": 0.418}, "Zn2": {"Vzz_1e21_V_per_m2": 1.83, "asymmetry": 0.96, "Vzz_axis": "at 89° to its shortest bond (to O)", "isotope": "67Zn", "quadrupole_coupling_size_MHz": 5.39, "highest_NQR_line_MHz": 1.43}, "Zn3": {"Vzz_1e21_V_per_m2": -0.55, "asymmetry": 0.27, "Vzz_axis": "at 31° to its shortest bond (to O)", "isotope": "67Zn", "quadrupole_coupling_size_MHz": 1.61, "highest_NQR_line_MHz": 0.478}, "O1": {"Vzz_1e21_V_per_m2": -6.57, "asymmetry": 0.0, "isotope": "17O", "quadrupole_coupling_size_MHz": 4.07, "highest_NQR_line_MHz": 1.22}, "O2": {"Vzz_1e21_V_per_m2": -0.45, "asymmetry": 0.0, "isotope": "17O", "quadrupole_coupling_size_MHz": 0.278, "highest_NQR_line_MHz": 0.083}, "O3": {"Vzz_1e21_V_per_m2": -0.65, "asymmetry": 0.36, "isotope": "17O", "quadrupole_coupling_size_MHz": 0.404, "highest_NQR_line_MHz": 0.118}, "O4": {"Vzz_1e21_V_per_m2": -6.83, "asymmetry": 0.2, "isotope": "17O", "quadrupole_coupling_size_MHz": 4.23, "highest_NQR_line_MHz": 1.26}}}, "structure": {"cell": {"a": 6.602, "c": 5.25}, "sites": [["Ca", "1a", 0, 0, 0], ["Zn", "1b", "1/3", "2/3", 0.4976], ["Zn", "3d", 0.5001, 0.4999, 0.9967], ["Zn", "3d", 0.8285, 0.1715, 0.5012], ["O", "1a", 0, 0, 0.4307], ["O", "1b", "1/3", "2/3", 0.8796], ["O", "3d", 0.4987, 0.5013, 0.3764], ["O", "3d", 0.8196, 0.1804, 0.873]], "relaxed_in": "r²SCAN", "starting_structure": "a calculated one, made by putting other elements into a structure from the Materials Project or the Crystallography Open Database and relaxing it with the learned potential PET-OMat"}, "ground_state": {"method": "r²SCAN", "program": "dft", "energy_above_hull_meV_per_atom": 39, "magnetic_order": "none"}, "notes_on_the_results": {"notes": ["Where the asymmetry is near 1, Vzz's sign and axis say little."]}, "run_times": {"this_property": ["r²SCAN single point with electric field gradients (16 atoms, 243 k-points): 19 s on 4 vCPUs (AMD EPYC)."]}}